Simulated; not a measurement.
{"material": "amorphous SiO₂/largely crystalline HfO₂ with an oxide layer of 75% Gd and 25% Lu", "family": "dipole layers between amorphous silica and largely crystalline hafnia", "design": {"dopant": "Gd", "codopant": "Lu", "share": 25}, "added_cations_1e14_per_cm2": {"Gd": 5.44, "Lu": 1.81}, "method": "Learned potentials made this structure. NEP89 quenched the two films, and PET-MAD relaxed them, and then, with every mass set to 25 u, melted the middle of the stack at 5000 K, held it at 3200 K for 4.5 ps, cooled it to 1400 K in 9 ps and then to 100 K, and relaxed it. r²SCAN in VASP at 420 eV (PAW, Γ point, dipole correction) then relaxed it for up to 12 steps, towards 0.12 eV/Å. Atoms tagged 0 stayed where the potentials put them, and those tagged 2 moved as one body. A threshold shift is the vacuum step of a blank, which is the same stack with a layer of HfO₂, less this stack's. The learned potential is poor for open 4f shells, so it melted Y in place of Gd, and only the DFT relaxation tells the two apart. There Gd is trivalent, with its 4f electrons held in the core, so their levels are left out of the gap. Our DFT code has no PAW file of Eu, Gd or Yb with 4f in the core, so VASP calculated these cells. The undoped ones are our DFT code's.", "check_against_measurements": "This method missed its check: for six elements, differences between mean shifts were 0.32 V off, where 0.25 was allowed and predicting no change gives 0.44. That supports a large change's direction, and not its size. The other quantities are unchecked. Measured with Gd alone, in other stacks: about −0.35 V from a cap of unknown dose, though +0.11 V without the gate's silicon overlayer (Caraveo-Frescas et al., Applied Physics Letters, 2012). No measured shift was compared for Lu.", "limits": "There is no silicon channel, gate metal or fixed charge, and the layer was put at the interface by hand. The potentials have no explicit long-range electrostatics. PET-MAD's energies favour large dipoles more than r²SCAN's do, so it probably exaggerates differences between layers. The slab's free faces can set its gap. The melt's height is fixed by an assumed volume for each oxide, which the added thickness mostly repeats.", "note": "This is one small glass. Its step scatters from glass to glass by 0.6 to 1.2 V, depending on the layer, so only the mean of many is a prediction. A state's shares are of its weight inside VASP's PAW spheres, and another division would give other shares.", "zero_of_the_shifts": "The blank only adds HfO₂ to HfO₂, which should shift nothing, yet its vacuum step lies 0.26 ± 0.05 V from that of the stack with no layer, for an unknown cause. So the zero of these shifts is unsure by about that much, and those from the blank were mostly more negative than the measured ones.", "threshold_shift_of_all_cells_V": {"mean": -0.464, "standard_error": 0.085, "cells": 128, "mean_from_the_stack_with_no_layer": -0.2}, "r2SCAN": {"vacuum_step_hafnia_less_silica_eV": -1.065, "slab_gap_eV": 4.327, "highest_filled_state_shares": {"O": 0.95, "Si": 0.0, "Hf": 0.05, "Gd": 0.0, "Lu": 0.0}, "lowest_empty_state_shares": {"O": 0.22, "Si": 0.02, "Hf": 0.3, "Gd": 0.3, "Lu": 0.17}, "threshold_shift_V": -0.106, "largest_force_left_eV_per_angstrom": 0.548, "dopants": {"Gd": {"effective_coordination_number": 4.86, "oxygen_bond_angstrom": 2.26, "share_of_its_oxygens_on_Si": 0.62, "share_of_its_oxygens_on_Hf": 0.35}, "Lu": {"effective_coordination_number": 4.17, "oxygen_bond_angstrom": 2.15, "share_of_its_oxygens_on_Si": 0.56, "share_of_its_oxygens_on_Hf": 0.44}}, "Si_O_Si_bridges": 40, "oxygens_on_one_Si": 16, "O_O_bonds": 0}, "structure_from_the_learned_potentials": {"cell_angstrom": [10.5, 10.5, 29.0], "elements": "O O O O O Si Si O O O O O O O Si O O Si O O O Si Si Si Si O O Si O O O Si O Si O O O O O O O Si O O O Si O Si O O Si Si O O Si O Si O O Si Si O O O Si O Si O O Si O Si Hf Hf Hf Hf Hf O O O O Hf O O Hf O Hf Hf Hf O O O O Hf O Hf O O O O O O O O O O O O O O O Hf Hf O Hf O Hf O O O Hf O Hf O O O O Hf O Hf O Hf Hf Hf O O O O O O O O O Hf Gd Gd O Gd O O O Gd O O O O Lu Gd O O Gd O Lu O", "tags": "11101111001111100001111010001011000001101101100001000001001011000110000121212121212221212211122211122221221121121221221211112211111121221221221111111111111111111111", "positions_angstrom": [[0.992, 10.345, 12.284], [2.096, 7.224, 10.052], [2.296, 4.392, 9.875], [6.349, 4.383, 5.638], [6.857, 9.107, 8.992], [6.524, 5.532, 13.636], [2.878, 2.942, 10.499], [4.837, 7.099, 11.364], [3.03, 7.819, 5.99], [0.044, 4.913, 8.368], [0.053, 0.388, 9.831], [7.761, 4.76, 14.31], [2.359, 8.02, 12.688], [8.5, 3.375, 16.404], [2.368, 9.514, 12.023], [4.617, 9.996, 6.158], [5.6, 1.878, 5.644], [1.66, 4.864, 8.425], [2.139, 3.711, 7.392], [5.253, 4.482, 13.593], [7.108, 8.275, 11.489], [8.848, 4.733, 15.554], [2.44, 8.566, 9.27], [7.954, 4.515, 5.902], [6.368, 6.854, 11.037], [3.749, 8.804, 8.339], [10.024, 2.492, 7.324], [2.183, 3.877, 5.771], [6.158, 2.823, 10.02], [4.959, 3.397, 7.717], [3.172, 7.364, 15.175], [0.405, 1.039, 11.284], [3.728, 3.622, 5.341], [8.817, 10.15, 6.038], [9.662, 0.844, 5.306], [1.021, 2.878, 5.176], [1.15, 9.013, 8.337], [3.55, 10.36, 12.746], [6.604, 6.603, 9.427], [2.187, 6.271, 7.829], [1.659, 2.167, 11.199], [4.599, 3.104, 13.078], [5.723, 0.973, 8.117], [9.216, 8.798, 9.906], [2.701, 9.642, 10.461], [6.803, 7.678, 8.189], [1.872, 5.429, 5.363], [10.202, 9.527, 8.821], [5.679, 7.827, 7.02], [5.708, 1.935, 12.794], [5.149, 3.364, 6.09], [10.038, 2.383, 5.696], [9.385, 9.998, 7.539], [8.171, 4.303, 7.517], [5.798, 0.552, 6.535], [3.71, 2.032, 9.51], [9.48, 3.697, 8.266], [8.848, 3.365, 5.156], [9.871, 1.924, 12.15], [4.233, 8.568, 6.825], [7.715, 9.315, 10.363], [9.116, 3.165, 9.716], [7.244, 10.468, 6.155], [8.555, 5.945, 5.386], [9.135, 7.288, 6.105], [3.772, 3.637, 11.688], [5.217, 2.308, 8.875], [8.223, 7.359, 7.464], [0.26, 7.228, 6.282], [1.817, 6.752, 6.318], [8.934, 8.699, 5.303], [2.008, 7.086, 14.1], [1.004, 1.309, 23.408], [5.316, 4.813, 19.667], [3.598, 3.059, 22.323], [10.497, 8.252, 19.74], [8.846, 6.559, 22.3], [3.873, 3.068, 20.193], [2.482, 4.808, 22.027], [2.065, 5.582, 13.387], [7.727, 4.81, 22.015], [2.636, 3.113, 18.616], [4.969, 3.063, 23.796], [7.411, 10.053, 23.833], [6.263, 1.307, 23.419], [9.054, 10.1, 20.084], [3.599, 6.561, 22.32], [7.874, 3.094, 18.349], [8.844, 10.059, 22.299], [2.155, 3.056, 23.844], [6.746, 1.278, 18.072], [1.188, 3.032, 20.056], [3.884, 4.804, 18.221], [6.264, 4.809, 23.416], [10.213, 3.058, 23.775], [1.008, 4.806, 23.41], [3.362, 2.614, 14.003], [5.064, 9.986, 14.848], [6.394, 6.62, 19.822], [5.008, 1.315, 21.838], [5.009, 8.309, 21.836], [7.412, 6.559, 23.831], [2.154, 6.559, 23.837], [9.096, 8.225, 18.275], [7.728, 8.308, 22.012], [10.256, 1.312, 21.818], [9.192, 9.973, 16.333], [3.868, 1.444, 18.128], [10.256, 8.313, 21.82], [6.414, 9.989, 19.777], [3.923, 8.127, 18.008], [6.265, 8.306, 23.415], [7.912, 6.457, 18.408], [7.412, 3.06, 23.833], [1.007, 8.31, 23.407], [1.42, 4.787, 18.183], [3.597, 10.062, 22.319], [4.968, 10.062, 23.791], [6.604, 8.335, 17.761], [2.153, 10.059, 23.84], [0.036, 0.969, 16.421], [9.115, 6.588, 20.182], [5.292, 1.278, 19.617], [9.259, 1.328, 18.113], [10.214, 6.56, 23.774], [4.968, 6.56, 23.796], [9.135, 4.806, 18.455], [5.249, 8.322, 19.619], [8.757, 6.227, 16.346], [2.575, 6.478, 18.567], [1.049, 10.039, 19.768], [0.058, 4.787, 19.78], [8.845, 3.06, 22.3], [10.49, 1.336, 19.748], [2.48, 1.311, 22.025], [10.256, 4.807, 21.822], [0.949, 1.772, 14.868], [2.483, 8.312, 22.027], [5.006, 4.814, 21.837], [3.92, 10.02, 20.109], [10.212, 10.065, 23.773], [7.727, 1.308, 22.022], [9.106, 2.961, 20.14], [7.898, 10.064, 18.322], [1.028, 3.47, 13.596], [7.834, 2.432, 11.208], [6.36, 3.051, 19.848], [2.577, 10.023, 18.276], [1.564, 10.133, 16.238], [0.562, 7.527, 14.558], [10.279, 4.502, 14.846], [5.124, 8.041, 15.881], [1.199, 7.951, 17.961], [1.257, 1.597, 17.978], [6.137, 6.891, 14.373], [6.95, 5.679, 12.017], [5.665, 10.296, 12.839], [3.063, 6.056, 11.472], [1.184, 6.547, 20.057], [7.444, 0.207, 11.146], [2.955, 0.591, 14.775], [6.659, 4.821, 18.065], [10.174, 8.033, 16.32], [3.859, 6.59, 20.157]]}, "structure_after_r2SCAN": {"cell_angstrom": [10.5, 10.5, 29.0], "elements": "O O O O O Si Si O O O O O O O Si O O Si O O O Si Si Si Si O O Si O O O Si O Si O O O O O O O Si O O O Si O Si O O Si Si O O Si O Si O O Si Si O O O Si O Si O O Si O Si Hf Hf Hf Hf Hf O O O O Hf O O Hf O Hf Hf Hf O O O O Hf O Hf O O O O O O O O O O O O O O O Hf Hf O Hf O Hf O O O Hf O Hf O O O O Hf O Hf O Hf Hf Hf O O O O O O O O O Hf Gd Gd O Gd O O O Gd O O O O Lu Gd O O Gd O Lu O", "tags": "11101111001111100001111010001011000001101101100001000001001011000110000121212121212221212211122211122221221121121221221211112211111121221221221111111111111111111111", "positions_angstrom": [[0.938, 10.196, 12.216], [2.102, 7.198, 10.05], [2.284, 4.31, 9.853], [6.349, 4.383, 5.638], [6.875, 9.097, 9.003], [6.677, 5.274, 13.432], [2.847, 2.84, 10.446], [4.926, 7.158, 11.455], [3.03, 7.819, 5.99], [0.044, 4.913, 8.368], [0.022, 0.381, 9.793], [7.895, 4.33, 13.94], [2.433, 7.912, 12.667], [8.378, 2.915, 16.103], [2.374, 9.444, 12.075], [4.617, 9.996, 6.158], [5.6, 1.878, 5.644], [1.66, 4.864, 8.425], [2.139, 3.711, 7.392], [5.334, 4.339, 13.399], [7.204, 8.206, 11.465], [8.826, 4.271, 15.329], [2.442, 8.555, 9.281], [7.954, 4.515, 5.902], [6.417, 6.822, 11.005], [3.749, 8.804, 8.339], [10.024, 2.492, 7.324], [2.183, 3.877, 5.771], [6.109, 2.79, 10.061], [4.959, 3.397, 7.717], [3.235, 6.963, 15.063], [0.394, 0.935, 11.27], [3.728, 3.622, 5.341], [8.817, 10.15, 6.038], [9.662, 0.844, 5.306], [1.021, 2.878, 5.176], [1.15, 9.013, 8.337], [3.525, 10.305, 12.832], [6.553, 6.589, 9.388], [2.187, 6.271, 7.829], [1.651, 2.047, 11.155], [4.604, 2.958, 13.015], [5.723, 0.973, 8.117], [9.246, 8.755, 9.89], [2.752, 9.587, 10.508], [6.803, 7.678, 8.189], [1.872, 5.429, 5.363], [10.202, 9.527, 8.821], [5.679, 7.827, 7.02], [5.661, 1.747, 12.775], [5.149, 3.364, 6.09], [10.038, 2.383, 5.696], [9.385, 9.998, 7.539], [8.171, 4.303, 7.517], [5.798, 0.552, 6.535], [3.672, 1.968, 9.42], [9.48, 3.697, 8.266], [8.848, 3.365, 5.156], [9.896, 1.836, 12.158], [4.233, 8.568, 6.825], [7.765, 9.29, 10.359], [9.111, 3.159, 9.719], [7.244, 10.468, 6.155], [8.555, 5.945, 5.386], [9.135, 7.288, 6.105], [3.753, 3.466, 11.651], [5.206, 2.296, 8.876], [8.223, 7.359, 7.464], [0.26, 7.228, 6.282], [1.817, 6.752, 6.318], [8.934, 8.699, 5.303], [2.054, 6.86, 13.971], [1.083, 0.721, 23.128], [5.371, 4.235, 19.414], [3.677, 2.471, 22.043], [10.57, 7.652, 19.484], [8.926, 5.971, 22.02], [3.941, 2.431, 19.901], [2.561, 4.22, 21.747], [2.083, 5.394, 13.203], [7.806, 4.222, 21.735], [2.68, 2.535, 18.361], [5.048, 2.475, 23.516], [7.49, 9.466, 23.553], [6.342, 0.72, 23.139], [9.106, 9.574, 19.821], [3.678, 5.973, 22.04], [7.923, 2.53, 18.068], [8.924, 9.471, 22.019], [2.235, 2.469, 23.564], [6.811, 0.704, 17.802], [1.252, 2.464, 19.802], [3.94, 4.215, 17.979], [6.343, 4.221, 23.136], [10.292, 2.471, 23.495], [1.087, 4.219, 23.13], [3.432, 2.573, 14.058], [5.245, 9.65, 14.67], [6.448, 6.048, 19.601], [5.088, 0.727, 21.557], [5.088, 7.721, 21.556], [7.491, 5.971, 23.55], [2.233, 5.972, 23.556], [9.132, 7.652, 18.084], [7.807, 7.72, 21.732], [10.335, 0.724, 21.538], [9.286, 9.392, 16.132], [3.943, 0.897, 17.692], [10.335, 7.725, 21.54], [6.477, 9.442, 19.518], [3.998, 7.518, 17.818], [6.344, 7.719, 23.134], [7.946, 5.885, 18.204], [7.491, 2.472, 23.552], [1.087, 7.722, 23.127], [1.484, 4.201, 17.932], [3.676, 9.474, 22.039], [5.047, 9.474, 23.511], [6.668, 7.785, 17.576], [2.232, 9.472, 23.56], [0.175, 0.407, 16.178], [9.196, 5.975, 19.922], [5.35, 0.706, 19.312], [9.331, 0.802, 17.821], [10.294, 5.972, 23.494], [5.047, 5.973, 23.516], [9.205, 4.237, 18.156], [5.336, 7.759, 19.389], [8.636, 5.743, 16.129], [2.649, 5.886, 18.313], [1.068, 9.439, 19.496], [0.112, 4.2, 19.504], [8.924, 2.472, 22.02], [10.542, 0.773, 19.484], [2.559, 0.724, 21.745], [10.335, 4.22, 21.542], [1.116, 1.512, 14.865], [2.562, 7.725, 21.746], [5.085, 4.226, 21.557], [3.998, 9.482, 19.828], [10.291, 9.477, 23.493], [7.806, 0.721, 21.741], [9.173, 2.398, 19.863], [7.983, 9.519, 18.087], [1.12, 3.204, 13.52], [7.837, 2.471, 11.277], [6.416, 2.464, 19.554], [2.616, 9.393, 18.011], [1.755, 9.702, 15.938], [0.583, 7.267, 14.359], [10.348, 4.206, 14.82], [5.218, 7.683, 15.697], [1.246, 7.372, 17.694], [1.323, 1.007, 17.778], [6.395, 6.588, 14.274], [7.018, 5.55, 11.827], [5.668, 10.134, 12.685], [3.188, 5.947, 11.373], [1.253, 5.964, 19.781], [7.477, 0.171, 11.144], [3.317, 0.54, 15.004], [6.712, 4.268, 17.858], [10.123, 7.436, 16.128], [3.92, 5.984, 19.901]]}, "run_times": ["melt and quench of 2 cells with the learned potential PET-MAD, 64 runs (164 atoms): 1,991 to 5,593 s each on 4 vCPUs (AMD EPYC, Intel Xeon).", "r²SCAN relaxation in VASP, 128 runs (164 atoms): 2,190 to 6,919 s each on 16 vCPUs (AMD EPYC, Intel Xeon).", "a step, with no result as it stopped with an error, 8 runs: 3,705 to 4,633 s each on 16 vCPUs (AMD EPYC, Intel Xeon)."]}